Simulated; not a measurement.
{"formula": "YAgSnS3", "space_group": "Pnma", "property": "orbital make-up of the electronic states", "method": {"name": "r²SCAN, with Löwdin's projections of the states", "program": "our DFT code", "known_error": "In our tests on 61 crystals, our DFT code and VASP agreed within 0.05 eV on a centre and 1 point on a share nine times in ten, but another choice of orbitals often changes a share by 10 to 60% of itself, and typically moves a centre by 0.1 eV, or by 0.3 for an early metal's d and 0.7 for a metal's p."}, "notes": ["Our DFT code projects the states on free atoms' orbitals, made orthogonal by Löwdin's method, and our own script averages over energy, so counts and shares are approximate.", "A shell's centre is the mean energy of the middle 80% of its filled states, over all its element's atoms, and its marks are the means around their 10% and 90% points. Its count includes its share of the bonds, so a formally empty shell has one too.", "Energies are from the valence-band top, and states are counted down to −12 eV, or −17 for Y 4d, Sn 5s, Sn 5p and S 3p. A shell may have gaps between its marks, so its centre is a mean and needn't be a level. Weight in a distant band can pull a mark far out, and the centre too.", "The shares of the highest filled and the lowest empty state are means over any states that are degenerate with them. Those within 0.3 eV can differ, since a flatter band nearby can outweigh that state.", "The rest of the states lies in shells that aren't named, such as most elements' outer s, or in no orbital, as between the atoms. Most metals' empty p shells aren't projected on, so their neighbours' counts and shares take in part of that weight.", "The d shell of Y is wide enough to take in part of the neighbours' states, so its weight in the filled states can be too high.", "These states are calculated without spin–orbit coupling, which would split Sn 5p.", "The remaining notes are on the crystal's structure and ground state.", "r²SCAN puts Cu's and Ag's filled d levels too high, so such a compound's gap is typically 0.6 to 1.1 eV too narrow, and can close."], "structure": {"cell": {"a": 8.506, "b": 3.996, "c": 16.629}, "sites": [["Ag", "4c", 0.0953, 0.25, 0.1092], ["Y", "4c", 0.1823, 0.25, 0.4403], ["Sn", "4c", 0.1693, 0.25, 0.7411], ["S", "4c", 0.0986, 0.25, 0.8945], ["S", "4c", 0.1302, 0.25, 0.2772], ["S", "4c", 0.3621, 0.25, 0.0498]], "relaxed_in": "r²SCAN", "starting_structure": "a calculated one from the Open Quantum Materials Database"}, "values": {"filled_shells": {"Ag 4d": {"electrons_per_atom": 9.8, "centre_eV": -3.85, "lower_mark_eV": -5.0, "upper_mark_eV": -2.0}, "Y 4d": {"electrons_per_atom": 1.7, "centre_eV": null, "lower_mark_eV": null, "upper_mark_eV": -1.6}, "Sn 5s": {"electrons_per_atom": 1.8, "centre_eV": -5.55, "lower_mark_eV": -9.3, "upper_mark_eV": -0.9}, "Sn 5p": {"electrons_per_atom": 1.7, "centre_eV": null, "lower_mark_eV": null, "upper_mark_eV": -1.1}, "S 3p": {"electrons_per_atom": 4.8, "centre_eV": -3.16, "lower_mark_eV": -5.4, "upper_mark_eV": -1.3}}, "shares_within_0.3_eV_of_the_valence_band_top_percent": {"S 3p": 53, "Sn 5s": 26, "Sn 5p": 11, "Y 4d": 6, "Ag 4d": 1, "the rest": 3}, "shares_within_0.3_eV_of_the_conduction_band_bottom_percent": {"Y 4d": 47, "Sn 5p": 28, "S 3p": 7, "Ag 4d": 1, "the rest": 18}, "shares_of_the_highest_filled_state_percent": {"S 3p": 55, "Sn 5s": 28, "Sn 5p": 8, "Y 4d": 6, "Ag 4d": 1, "the rest": 3}, "shares_of_the_lowest_empty_state_percent": {"Sn 5p": 65, "S 3p": 4, "Y 4d": 2, "Sn 5s": 1, "the rest": 27}}, "ground_state": {"method": "r²SCAN", "program": "our DFT code", "energy_above_hull_meV_per_atom": 59, "magnetic_order": "none"}, "notes_on_the_results": {"notes": ["Part of Y 4d lies far down, among the s bands, which pull its lower mark down to −12.4 eV, and can pull its centre too, which comes out at −4.17 eV, so neither is given as a value.", "Part of Sn 5p lies far down, among the s bands, which pull its lower mark down to −12.9 eV, and can pull its centre too, which comes out at −4.40 eV, so neither is given as a value."]}, "run_times": {"this_property": ["Our DFT code, r²SCAN single point with density of states (24 atoms, 63 k-points, 392-point k-mesh for the density of states): 1.7 min on 16 vCPUs (Intel Xeon)."]}}